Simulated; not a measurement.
{"material": "amorphous SiO₂/largely crystalline HfO₂ with an oxide layer of 75% Y and 25% Ga", "family": "dipole layers between amorphous silica and largely crystalline hafnia", "design": {"dopant": "Ga", "codopant": "Y", "share": 75}, "added_cations_1e14_per_cm2": {"Ga": 1.81, "Y": 5.44}, "method": "Learned potentials made this structure. NEP89 quenched the two films, and PET-MAD relaxed them, and then, with every mass set to 25 u, melted the middle of the stack at 5000 K, held it at 3200 K for 4.5 ps, cooled it to 1400 K in 9 ps and then to 100 K, and relaxed it. r²SCAN at 500 eV (PAW, Γ point, dipole correction) then relaxed it for up to 12 steps, towards 0.12 eV/Å. Atoms tagged 0 stayed where the potentials put them, and those tagged 2 moved as one body. The undoped stacks' and crystalline oxides' values were calculated beforehand in the DFT code, with the same PAW files. A threshold shift is the vacuum step of a blank, which is the same stack with a layer of HfO₂, less this stack's.", "check_against_measurements": "This method missed its check: for six elements, differences between mean shifts were 0.32 V off, where 0.25 was allowed and predicting no change gives 0.44. That supports a large change's direction, and not its size. The other quantities are unchecked. No measured shift was compared for Ga. Measured with Y alone, in other stacks: −0.14 V for 0.1 nm of its oxide, and −0.22 V for 0.7 nm (Zheng et al., IEEE Transactions on Electron Devices, 2022).", "limits": "There is no silicon channel, gate metal or fixed charge, and the layer was put at the interface by hand. The potentials have no explicit long-range electrostatics. PET-MAD's energies favour large dipoles more than r²SCAN's do, so it probably exaggerates differences between layers. The slab's free faces can set its gap. The melt's height is fixed by an assumed volume for each oxide, which the added thickness mostly repeats.", "note": "This is one small glass. Its step scatters from glass to glass by 0.6 to 1.2 V, depending on the layer, so only the mean of many is a prediction. A state's shares are as the DFT code divides it among the atoms, and another division would give other shares.", "zero_of_the_shifts": "The blank only adds HfO₂ to HfO₂, which should shift nothing, yet its vacuum step lies 0.26 ± 0.05 V from that of the stack with no layer, for an unknown cause. So the zero of these shifts is unsure by about that much, and those from the blank were mostly more negative than the measured ones. This layer's mean shift is negative from the blank and positive from the stack with no layer, so the calculation doesn't show which way it moves a threshold.", "threshold_shift_of_all_cells_V": {"mean": -0.229, "standard_error": 0.067, "cells": 128, "mean_from_the_stack_with_no_layer": 0.036}, "r2SCAN": {"vacuum_step_hafnia_less_silica_eV": -0.759, "slab_gap_eV": 4.234, "highest_filled_state_shares": {"O": 0.95, "Si": 0.0, "Hf": 0.05, "Y": 0.0, "Ga": 0.0}, "lowest_empty_state_shares": {"O": 0.4, "Si": 0.0, "Hf": 0.56, "Y": 0.01, "Ga": 0.03}, "threshold_shift_V": -0.936, "largest_force_left_eV_per_angstrom": 0.205, "dopants": {"Ga": {"effective_coordination_number": 4.15, "oxygen_bond_angstrom": 1.877, "share_of_its_oxygens_on_Si": 0.11, "share_of_its_oxygens_on_Hf": 0.89}, "Y": {"effective_coordination_number": 5.46, "oxygen_bond_angstrom": 2.267, "share_of_its_oxygens_on_Si": 0.33, "share_of_its_oxygens_on_Hf": 0.73}}, "Si_O_Si_bridges": 43, "oxygens_on_one_Si": 10, "O_O_bonds": 0}, "structure_from_the_learned_potentials": {"cell_angstrom": [10.5, 10.5, 29.0], "elements": "O O O O O Si Si O O O O O O O Si O O Si O O O Si Si Si Si O O Si O O O Si O Si O O O O O O O Si O O O Si O Si O O Si Si O O Si O Si O O Si Si O O O Si O Si O O Si O Si O O O O Hf Hf O Hf Hf O O O O O O O O Hf O O Hf Hf O Hf O Hf Hf O O O Hf O Hf Hf O Hf O Hf O O O O Hf O Hf Hf O Hf O Hf O Hf O O O O O O O O O O O O O O O Hf Hf Hf O O Y O O O O O Y O O O Y Ga O Ga O O Y O Y Y", "tags": "00010000110000011110000101110100111110010010011010111110110100111001111021121221221111122221212221111121122211212212122211121112221211222121211211111111111111111111", "positions_angstrom": [[8.595, 2.858, 5.244], [7.49, 2.323, 7.554], [4.572, 2.184, 7.838], [5.202, 6.052, 11.735], [8.938, 7.068, 8.495], [7.246, 3.088, 6.145], [4.482, 1.883, 6.249], [7.182, 4.684, 6.428], [9.844, 0.819, 12.393], [4.77, 0.03, 9.505], [0.291, 10.341, 7.908], [3.583, 8.041, 5.792], [9.866, 8.601, 6.202], [5.073, 6.066, 6.356], [10.054, 2.414, 5.846], [1.246, 5.414, 12.851], [2.826, 7.067, 11.52], [4.696, 1.644, 9.364], [3.465, 2.126, 10.302], [5.875, 2.416, 5.565], [7.478, 7.368, 6.394], [3.532, 6.531, 6.396], [8.811, 2.454, 8.476], [4.827, 4.994, 12.926], [6.568, 6.095, 6.931], [9.128, 3.597, 9.533], [3.261, 8.96, 13.39], [2.929, 2.608, 11.753], [2.935, 6.519, 7.917], [3.632, 5.234, 9.837], [10.207, 0.818, 5.508], [3.209, 9.513, 6.38], [1.427, 3.225, 11.451], [2.322, 8.517, 12.059], [0.805, 8.377, 12.551], [2.642, 1.474, 12.872], [8.962, 1.137, 9.34], [2.65, 5.409, 5.582], [6.499, 6.269, 8.552], [6.086, 2.181, 10.018], [4.184, 0.282, 6.004], [2.167, 3.931, 6.123], [1.111, 5.405, 9.95], [8.343, 9.506, 8.021], [10.048, 2.59, 7.456], [7.744, 6.585, 9.608], [3.89, 3.778, 12.334], [9.527, 10.202, 8.918], [7.465, 5.166, 10.436], [0.786, 3.398, 5.42], [4.114, 6.564, 10.665], [2.172, 5.433, 14.215], [4.543, 7.884, 9.803], [7.485, 0.248, 11.265], [0.852, 4.714, 11.422], [2.064, 4.099, 7.758], [3.741, 9.28, 9.501], [4.609, 9.684, 15.749], [1.741, 9.798, 5.784], [8.473, 4.065, 10.908], [8.673, 8.107, 7.226], [3.147, 9.31, 7.982], [2.671, 9.476, 10.744], [8.536, 9.118, 12.94], [8.945, 10.194, 11.725], [3.262, 2.797, 5.719], [2.335, 5.307, 8.828], [8.037, 7.488, 10.884], [5.754, 1.585, 12.632], [6.761, 1.665, 11.388], [9.724, 9.551, 10.405], [0.245, 10.005, 6.318], [3.989, 2.824, 23.689], [5.189, 2.751, 20.024], [6.13, 4.543, 13.699], [1.547, 2.823, 23.75], [1.661, 0.301, 17.506], [2.697, 4.572, 23.324], [9.197, 8.072, 21.736], [0.214, 8.06, 15.706], [0.108, 6.322, 22.226], [9.238, 9.828, 23.686], [5.297, 6.703, 20.013], [2.088, 1.191, 15.713], [0.026, 9.751, 20.024], [5.152, 9.898, 20.168], [1.751, 6.778, 15.054], [9.237, 2.827, 23.688], [6.796, 2.825, 23.743], [2.696, 1.072, 23.323], [6.477, 1.075, 21.925], [7.954, 2.957, 19.098], [7.943, 4.574, 23.317], [6.14, 3.203, 18.225], [1.547, 9.821, 23.748], [0.11, 2.824, 22.22], [9.199, 1.081, 21.732], [9.004, 2.497, 16.909], [4.139, 1.09, 19.546], [6.498, 5.202, 17.867], [10.065, 9.892, 15.139], [2.999, 6.956, 18.571], [2.696, 8.071, 23.326], [5.494, 8.368, 18.153], [3.22, 2.857, 16.266], [5.358, 6.325, 22.216], [6.472, 4.575, 21.926], [7.943, 8.073, 23.318], [7.542, 8.526, 16.129], [6.37, 10.051, 16.929], [3.949, 1.075, 21.738], [10.488, 6.209, 20.095], [6.796, 6.325, 23.741], [3.99, 9.827, 23.695], [9.681, 7.984, 19.525], [3.948, 8.078, 21.739], [3.821, 8.338, 19.651], [7.946, 1.075, 23.315], [1.225, 1.074, 21.934], [0.112, 9.822, 22.219], [8.101, 6.662, 19.131], [9.4, 4.465, 19.594], [2.79, 1.859, 18.111], [5.359, 2.824, 22.217], [9.456, 4.47, 17.516], [7.959, 0.722, 17.454], [10.411, 2.915, 20.096], [1.223, 4.575, 21.938], [1.549, 6.322, 23.756], [3.992, 6.325, 23.692], [9.376, 6.903, 14.769], [6.797, 9.825, 23.744], [10.005, 7.712, 17.494], [7.965, 9.229, 19.476], [9.194, 4.58, 21.733], [3.945, 4.578, 21.736], [9.238, 6.324, 23.697], [6.857, 0.339, 14.929], [1.225, 8.069, 21.937], [4.648, 6.04, 17.901], [5.358, 9.825, 22.22], [3.476, 8.111, 15.33], [10.453, 1.227, 17.773], [6.474, 8.076, 21.927], [9.46, 7.17, 12.524], [4.693, 2.294, 15.163], [3.716, 5.807, 13.855], [4.202, 4.085, 17.554], [7.827, 2.881, 11.825], [4.621, 6.764, 16.109], [0.494, 1.26, 14.061], [2.767, 9.969, 19.059], [2.089, 4.082, 15.097], [9.716, 4.812, 11.701], [4.384, 0.509, 13.956], [8.23, 9.604, 14.737], [5.38, 1.171, 17.939], [6.72, 7.878, 19.572], [1.963, 9.002, 16.398], [7.125, 3.072, 16.436], [8.166, 6.332, 16.862], [9.329, 2.396, 14.976], [6.941, 2.65, 14.339], [8.974, 0.788, 19.526]]}, "structure_after_r2SCAN": {"cell_angstrom": [10.5, 10.5, 29.0], "elements": "O O O O O Si Si O O O O O O O Si O O Si O O O Si Si Si Si O O Si O O O Si O Si O O O O O O O Si O O O Si O Si O O Si Si O O Si O Si O O Si Si O O O Si O Si O O Si O Si O O O O Hf Hf O Hf Hf O O O O O O O O Hf O O Hf Hf O Hf O Hf Hf O O O Hf O Hf Hf O Hf O Hf O O O O Hf O Hf Hf O Hf O Hf O Hf O O O O O O O O O O O O O O O Hf Hf Hf O O Y O O O O O Y O O O Y Ga O Ga O O Y O Y Y", "tags": "00010000110000011110000101110100111110010010011010111110110100111001111021121221221111122221212221111121122211212212122211121112221211222121211211111111111111111111", "positions_angstrom": [[8.595, 2.858, 5.244], [7.49, 2.323, 7.554], [4.572, 2.184, 7.838], [5.292, 6.163, 11.577], [8.938, 7.068, 8.495], [7.246, 3.088, 6.145], [4.482, 1.883, 6.249], [7.182, 4.684, 6.428], [10.022, 1.001, 12.214], [4.826, 0.052, 9.471], [0.291, 10.341, 7.908], [3.583, 8.041, 5.792], [9.866, 8.601, 6.202], [5.073, 6.066, 6.356], [10.054, 2.414, 5.846], [1.36, 5.562, 12.836], [2.905, 7.176, 11.554], [4.752, 1.66, 9.34], [3.499, 2.188, 10.199], [5.875, 2.416, 5.565], [7.478, 7.368, 6.394], [3.532, 6.531, 6.396], [8.811, 2.454, 8.476], [5.016, 5.073, 12.756], [6.568, 6.095, 6.931], [9.16, 3.622, 9.494], [3.5, 9.074, 13.455], [3.088, 2.708, 11.665], [2.935, 6.519, 7.917], [3.612, 5.277, 9.85], [10.207, 0.818, 5.508], [3.209, 9.513, 6.38], [1.562, 3.333, 11.499], [2.536, 8.64, 12.18], [1.022, 8.545, 12.778], [2.811, 1.55, 12.744], [8.987, 1.141, 9.333], [2.65, 5.409, 5.582], [6.499, 6.269, 8.552], [6.154, 2.213, 9.94], [4.184, 0.282, 6.004], [2.167, 3.931, 6.123], [1.12, 5.462, 9.949], [8.343, 9.506, 8.021], [10.048, 2.59, 7.456], [7.731, 6.627, 9.604], [4.123, 3.829, 12.157], [9.527, 10.202, 8.918], [7.556, 5.22, 10.438], [0.786, 3.398, 5.42], [4.12, 6.641, 10.614], [2.381, 5.589, 14.153], [4.542, 7.925, 9.717], [7.593, 0.313, 11.209], [0.941, 4.801, 11.453], [2.064, 4.099, 7.758], [3.762, 9.334, 9.496], [4.911, 9.934, 15.731], [1.741, 9.798, 5.784], [8.568, 4.118, 10.886], [8.673, 8.107, 7.226], [3.147, 9.31, 7.982], [2.766, 9.556, 10.794], [8.728, 9.283, 12.838], [9.087, 10.364, 11.648], [3.262, 2.797, 5.719], [2.335, 5.307, 8.828], [7.992, 7.597, 10.83], [5.816, 1.627, 12.526], [6.824, 1.704, 11.313], [9.817, 9.555, 10.387], [0.245, 10.005, 6.318], [4.499, 3.373, 23.189], [5.696, 3.163, 19.572], [6.41, 4.723, 13.38], [2.057, 3.372, 23.249], [1.822, 0.617, 17.346], [3.206, 5.122, 22.824], [9.706, 8.621, 21.235], [0.596, 8.414, 15.182], [0.618, 6.871, 21.725], [9.747, 10.377, 23.185], [5.703, 7.141, 19.583], [2.471, 1.412, 15.515], [0.557, 10.322, 19.271], [5.601, 10.46, 19.66], [2.119, 6.972, 14.985], [9.746, 3.376, 23.188], [7.305, 3.374, 23.242], [3.205, 1.621, 22.823], [6.986, 1.624, 21.424], [8.489, 3.547, 18.714], [8.452, 5.123, 22.816], [6.665, 3.434, 17.782], [2.057, 10.37, 23.248], [0.62, 3.373, 21.719], [9.709, 1.63, 21.231], [9.427, 3.168, 16.461], [4.41, 1.625, 19.132], [6.968, 5.533, 17.652], [10.325, 10.268, 14.866], [3.626, 7.688, 17.679], [3.206, 8.62, 22.825], [6.051, 8.813, 17.846], [3.528, 3.106, 16.102], [5.868, 6.874, 21.715], [6.982, 5.124, 21.425], [8.453, 8.623, 22.817], [7.867, 8.957, 15.962], [6.677, 10.498, 16.734], [4.458, 1.624, 21.237], [11.034, 6.793, 19.595], [7.306, 6.874, 23.241], [4.499, 10.376, 23.195], [10.15, 8.498, 18.949], [4.457, 8.628, 21.238], [4.391, 8.859, 19.136], [8.455, 1.624, 22.815], [1.734, 1.623, 21.433], [0.621, 10.371, 21.718], [8.582, 7.118, 18.806], [9.911, 5.025, 19.124], [2.878, 2.287, 17.936], [5.868, 3.373, 21.716], [9.961, 5.043, 17.051], [7.97, 1.581, 17.278], [10.95, 3.482, 19.616], [1.732, 5.124, 21.438], [2.059, 6.871, 23.256], [4.502, 6.874, 23.192], [9.608, 7.185, 14.483], [7.307, 10.374, 23.243], [10.316, 8.082, 16.994], [8.428, 9.758, 18.969], [9.704, 5.13, 21.232], [4.455, 5.128, 21.235], [9.747, 6.873, 23.196], [7.155, 0.674, 14.784], [1.734, 8.618, 21.436], [5.164, 6.24, 17.603], [5.868, 10.374, 21.719], [3.826, 8.28, 15.588], [10.647, 1.719, 17.254], [6.984, 8.625, 21.426], [9.589, 7.353, 12.311], [4.958, 2.624, 14.897], [3.934, 5.758, 13.769], [4.625, 4.376, 17.266], [7.91, 2.907, 11.744], [5.293, 6.985, 15.809], [0.749, 1.556, 13.85], [3.198, 10.39, 18.714], [2.213, 4.25, 15.042], [9.806, 4.85, 11.693], [4.468, 0.701, 13.969], [8.512, 9.94, 14.557], [5.442, 1.657, 17.406], [7.248, 8.326, 19.22], [2.114, 9.386, 16.195], [7.593, 3.797, 15.969], [8.467, 6.76, 16.434], [9.647, 2.826, 14.561], [7.154, 2.881, 14.096], [9.342, 1.377, 19.067]]}, "run_times": ["melt and quench of 2 cells with the learned potential PET-MAD, 64 runs (164 atoms): 2,831 to 5,038 s each on 4 vCPUs (AMD EPYC, Intel Xeon).", "r²SCAN relaxation, 128 runs (164 atoms): 103 to 878 s each on 16 vCPUs (AMD EPYC, Intel Xeon).", "HSE06 single point, 4 runs (164 atoms): 434 to 702 s each on 16 vCPUs (AMD EPYC, Intel Xeon)."]}